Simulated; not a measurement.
{"formula": "K4Cu3(HAsO4)2(AsO4)2", "space_group": "P2_1/c", "property": "band gap", "method": {"name": "HSE06, without phonons or spin–orbit coupling", "program": "dft", "known_error": "In our tests on nine magnetic oxides of copper, HSE06's gap was always wider than the measured one, by 1.4 eV on average."}, "notes": ["Excitations within a partly filled d shell can absorb light far below this gap.", "Coordinates of k are in the reciprocal axes of the conventional cell.", "The remaining notes are on the crystal's structure and ground state.", "r²SCAN can choose the wrong magnetic order, or give one to a crystal that really has none."], "values": {"band_gap_eV": 4.16, "gap_type": "indirect", "valence_top_at": "zone-boundary point k = (0.5, 0, −0.5)", "conduction_bottom_at": "zone-boundary point k = (0.5, 0, 0)", "least_direct_gap_eV": 4.2, "least_direct_gap_at": "zone-boundary point k = (0.5, 0, 0)", "sizes_of_the_largest_moments_within_atomic_spheres_μB": {"Cu": 0.77}}, "structure": {"cell": {"a": 9.426, "b": 10.077, "c": 9.638, "beta": 118.25}, "sites": [["K", "4e", 0.2614, 0.0054, 0.8208], ["K", "4e", 0.4034, 0.1236, 0.3382], ["Cu", "2a", 0, 0, 0], ["Cu", "4e", 0.1182, 0.6574, 0.8783], ["H", "4e", 0.3785, 0.1995, 0.6206], ["As", "4e", 0.1007, 0.2081, 0.4549], ["As", "4e", 0.3158, 0.6673, 0.6884], ["O", "4e", 0.0056, 0.1486, 0.8578], ["O", "4e", 0.0558, 0.0757, 0.3411], ["O", "4e", 0.0844, 0.1971, 0.6216], ["O", "4e", 0.2162, 0.5389, 0.5667], ["O", "4e", 0.2483, 0.681, 0.1081], ["O", "4e", 0.3016, 0.251, 0.5194], ["O", "4e", 0.317, 0.6539, 0.8651], ["O", "4e", 0.492, 0.1408, 0.7726]], "relaxed_in": "r²SCAN", "starting_structure": "a calculated one from the Materials Project"}, "ground_state": {"method": "r²SCAN", "program": "dft", "energy_above_hull_meV_per_atom": 0, "band_gap_eV": 1.83, "magnetic_order": "antiferromagnetic"}, "run_times": {"this_property": ["HSE06 single point with band energies (58 atoms, 8 k-points, bands at 4 k-points, spin-polarised): 3.4 min on 32 vCPUs (Intel Xeon)."]}}